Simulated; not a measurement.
{"formula": "C32H22F10N2O6", "space_group": "P-1", "property": "point defect", "of": {"defect": "F vacancy", "site": ["F", "2i", 0.4016, 0.0092, 0.6864]}, "method": {"name": "HSE06 supercell at one k-point, with the atoms held where r²SCAN+rVV10 left them after a search in PBEsol, and corrected for its size", "program": "VASP 6.6.1, with our DFT code for the band gap and the permittivities, and pydefect 0.10.1 for the correction", "known_error": "Seven anion vacancies' levels were 0.5 eV from measured ones on average."}, "notes": ["Charges from +3 to −1 were calculated, in a supercell of 144 atoms whose images lie 10.6 Å apart. There, at one mean-value k-point, away from Γ, VASP relaxed eleven defect structures with PBEsol, and then, with r²SCAN+rVV10, the best at each charge that the defect held. A relaxation stops, often at its first step in the second functional, once it is predicted to gain under 4 meV more in the first or 8 meV in the second, and that gain is counted. One that runs out of steps may have up to 50 meV left. The size correction (after Kumagai and Oba) uses a static permittivity of 2.4 to 3.6 by axis. Of three sites it is on the one that is lowest at a charge of +1, by 0.07 and 1.82 eV in PBEsol. Its other charges were started only there, and on another site its levels may differ. Of the five sites that F has, only three were calculated.", "The remaining notes are on the crystal's structure and ground state.", "In a crystal of molecules, the gap in r²SCAN+rVV10 was typically 35 to 45% narrower than by G₀W₀ in our tests."], "caution": "Some of these results are doubtful; see the notes after them.", "structure": {"cell": {"a": 6.754, "b": 8.223, "c": 13.273, "alpha": 91.39, "beta": 106.18, "gamma": 90.93}, "sites": [["C", "2i", 0.0173, 0.0225, 0.058], ["C", "2i", 0.1556, 0.247, 0.1858], ["C", "2i", 0.1639, 0.1621, 0.2767], ["C", "2i", 0.2057, 0.4133, 0.1925], ["C", "2i", 0.2201, 0.2439, 0.374], ["C", "2i", 0.2364, 0.1508, 0.4716], ["C", "2i", 0.2378, 0.4296, 0.8673], ["C", "2i", 0.2594, 0.4963, 0.2893], ["C", "2i", 0.2653, 0.4104, 0.3795], ["C", "2i", 0.2574, 0.5908, 0.71], ["C", "2i", 0.2859, 0.5798, 0.8182], ["C", "2i", 0.3129, 0.6747, 0.296], ["C", "2i", 0.2942, 0.7344, 0.6652], ["C", "2i", 0.3547, 0.7216, 0.8796], ["C", "2i", 0.3646, 0.8714, 0.7282], ["C", "2i", 0.3961, 0.8647, 0.8357], ["H", "2i", 0.1226, 0.2407, 0.0254], ["H", "2i", 0.1276, 0.0334, 0.272], ["H", "2i", 0.1474, 0.0365, 0.4544], ["H", "2i", 0.184, 0.2215, 0.5295], ["H", "2i", 0.1988, 0.4778, 0.1215], ["H", "2i", 0.1786, 0.207, 0.8428], ["H", "2i", 0.2481, 0.7323, 0.2212], ["H", "2i", 0.2567, 0.7367, 0.356], ["H", "2i", 0.3041, 0.4747, 0.4552], ["H", "2i", 0.3969, 0.1208, 0.5085], ["H", "2i", 0.48, 0.6947, 0.317], ["O", "2i", 0.0287, 0.0744, 0.8822], ["O", "2i", 0.207, 0.4294, 0.9535], ["O", "2i", 0.2301, 0.2968, 0.808], ["N", "2i", 0.1005, 0.1719, 0.085], ["F", "2i", 0.1888, 0.4654, 0.6436], ["F", "2i", 0.2607, 0.7415, 0.5616], ["F", "2i", 0.3851, 0.7245, 0.9829], ["F", "2i", 0.4016, 0.0092, 0.6864], ["F", "2i", 0.4688, 0.9965, 0.8954]], "relaxed_in": "r²SCAN+rVV10", "starting_structure": "a measured one from the Crystallography Open Database"}, "values": {"host_band_gap_eV": 3.54, "stable_charges": [1, 0, -1], "transition_levels": [{"charges": "+1/0", "above_valence_band_eV": 0.88, "below_conduction_band_eV": 2.66}, {"charges": "0/-1", "above_valence_band_eV": 2.18, "below_conduction_band_eV": 1.36}]}, "ground_state": {"method": "r²SCAN+rVV10", "program": "our DFT code", "energy_above_hull_meV_per_atom": 299, "magnetic_order": "none"}, "notes_on_the_results": {"notes": ["VASP then ran HSE06 on three of the defect's structures and on the perfect cell, with the atoms held. Those are the states that were stable in r²SCAN or might become so, and the hybrid hasn't tested any other charge. The valence-band top is the perfect cell's highest level, moved by r²SCAN's step from its k-point to the true top, and the gap of 3.5 eV is HSE06's by our DFT code.", "As the Fermi level rises through the gap, the defect's charge goes from +1 to 0, then −1. (+1/0) lies 0.88 eV above the valence-band top and 2.66 eV below the conduction-band bottom. (0/−1) lies 2.18 eV above the valence-band top and 1.36 eV below the conduction-band bottom.", "Counting from the valence-band top, the study from r²SCAN+rVV10's energies, in the same gap, has (+1/0) at 0.85 eV; (0/−1) at 2.01 eV.", "At a charge of +1, its nearest C (at first 1.32 Å away) moves about 0.5 Å outwards, and two C have formed a bond of 1.56 Å. At a charge of 0, with one unpaired electron and 60% of the atoms' spin on four C, its nearest C (at first 1.32 Å away) moves about 0.5 Å outwards, and two C have formed a bond of 1.58 Å. At a charge of −1, its nearest C (at first 1.32 Å away) moves about 0.15 Å inwards.", "HSE06 often makes so wide a gap too narrow, by a few tenths of an eV or, in the widest, by over 2 eV, so levels may lie further from one edge or both than is given, and one just inside the true gap may be missed.", "The remaining notes are on the crystal's structure and ground state.", "Its volume ends 6% smaller than in the measured structure from which it began. The calculation leaves out thermal and zero-point expansion."]}, "run_times": {"this_property": ["Our DFT code, r²SCAN single point, 2 runs (72 atoms): 9 s (18 k-points) and 39 s (72 k-points) on 16 vCPUs (Intel Xeon).", "Our DFT code, r²SCAN single point with band energies, 4 runs (72 atoms): from 25 s (18 k-points, bands at 45 k-points) to 77 s (18 k-points, bands at 95 k-points) on 16 vCPUs (Intel Xeon), summing to 3.1 min.", "Our DFT code, HSE06 single point with band energies (72 atoms, 12 k-points, bands at 2 k-points): 4.4 min on 32 vCPUs (Intel Xeon).", "Our DFT code, r²SCAN DFPT Γ-point phonons, permittivity and Born charges with their ground state (72 atoms, 24 k-points, further k-points of its own for the field's response): 5.8 min on 16 vCPUs (Intel Xeon).", "pydefect, finite-size charge corrections, 13 runs: 2 to 4 s each on 4 vCPUs, summing to 34 s.", "Its runs, timed or not, include those on the perfect crystal, and the semilocal search for the defect's structures."]}}